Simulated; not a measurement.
{"formula": "Hg2V3Cl8", "space_group": "C2/m", "property": "magnetic ordering temperature, exchange couplings and magnons", "method": {"name": "r²SCAN linear response, with a classical Monte Carlo", "program": "The DFT code and UppASD 6.0.2"}, "notes": ["These values belong to the calculated collinear order, which may well not be the real one, and another order would have others.", "The spins are turned slightly, with all the electrons free to relax, and the energy is mapped on E = −Σ J e·e over pairs of unit vectors, so a positive J favours parallel spins.", "The response leaves out the U with which the crystal was relaxed.", "The Curie–Weiss temperature is much rougher than an ordering temperature, and can have the wrong sign where couplings compete.", "A coupling's neighbours are the number of such pairs that an atom of its first site has, on average.", "An element's sites are numbered as they come in the structure.", "The values leave out spin–orbit coupling.", "The remaining notes are on the crystal's structure and ground state.", "r²SCAN+U+rVV10 can choose the wrong magnetic order, or give one to a crystal that really has none."], "caution": "Some of these results are doubtful; see the notes after them.", "structure": {"cell": {"a": 18.929, "b": 6.773, "c": 6.184, "beta": 114.44}, "sites": [["Hg", "4i", 0.2479, 0, 0.9926], ["V", "2a", 0, 0, 0], ["V", "4h", 0, 0.2679, 0.5], ["Cl", "4i", 0.0796, 0, 0.4337], ["Cl", "4i", 0.4115, 0, 0.5371], ["Cl", "8j", 0.0763, 0.245, 0.9291]], "relaxed_in": "r²SCAN+U+rVV10 (U = 1 eV on V)", "starting_structure": "a calculated one from the Alexandria database"}, "values": {"curie_temperature_K": 56, "mean_field_temperature_K": 188, "curie_weiss_temperature_K": 181, "model_keeps_the_order": true, "magnon_bandwidth_meV": 84, "spin_wave_stiffness_meV_Å2": 53, "exchange_stiffness_pJ_per_m": 0.42, "mean_spins_with_what_they_induce_μB": {"V1": 2.14, "V2": 2.49}, "chief_couplings": [{"pair": "V2–V2", "distance_Å": 3.14, "neighbours": 1, "J_meV": 44.3}, {"pair": "V2–V2", "distance_Å": 3.63, "neighbours": 1, "J_meV": 1.2}, {"pair": "V2–V2", "distance_Å": 6.77, "neighbours": 2, "J_meV": -2.0}, {"pair": "V1–V2", "distance_Å": 3.58, "neighbours": 4, "J_meV": 5.8}, {"pair": "V1–V2", "distance_Å": 8.8, "neighbours": 4, "J_meV": 0.5}]}, "ground_state": {"method": "r²SCAN+U+rVV10", "program": "dft", "energy_above_hull_meV_per_atom": 118, "magnetic_order": "ferromagnetic", "kind_of_order_is_decided_in_this_method": false}, "notes_on_the_results": {"notes": ["An oxide or a halide without a gap is often a false metal, whose couplings can be far from the real crystal's.", "In this calculation it is a metal.", "All of one atom's couplings add up to: V1 +26.7, V2 +54.4 meV. The model fades them out between 12 and 24 Å, and each sum is of the faded ones, though the chief couplings are given whole.", "In the model this order is stable against every small turn, so no spiral, canting or other order lies lower.", "The magnons are from linear spin-wave theory without anisotropy. Their stiffness is the geometric mean of three principal values that run from 45 to 70 meV Å². The higher magnons would be broadened by the electrons' spin flips.", "The response is on a k-mesh of 256 points, with a smearing of 0.1 eV.", "A metal's distant couplings converge slowly. In our test on 142 metals of up to 16 atoms, by the force theorem, a k-mesh 1.5 times as fine, with the couplings faded out by 36 Å, changed the mean-field temperature by a median 1%. It changed those stiffnesses and magnon speeds that we would give as values by a median 3%, and one in ten by over 14%, and it reversed the order's stability against small turns in 9 of the metals.", "The remaining notes are on the crystal's structure and ground state.", "The crystal's relaxation moved far from the starting structure.", "The magnetic order is undecided, since the lowest states are too close to rank with confidence.", "The crystal comes out as a metal with its U, which suits insulators: a U favours moments, and an order of charges or orbitals that would open a gap can be missed."]}, "run_times": {"this_property": ["r²SCAN single point (13 atoms, 48 k-points, spin-polarised, light settings): 44 s on 4 vCPUs (Intel Xeon).", "r²SCAN single point with exchange couplings (13 atoms, 256 k-points, spin-polarised): 12 min on 8 vCPUs (Intel Xeon).", "UppASD, classical Heisenberg Monte Carlo temperature scan with the model's ground state and spin waves (3 spins and 711 couplings per cell, supercells of some thousands of spins): 3.2 min on 2 vCPUs (AMD EPYC).", "Together these used 1.8 vCPU-hours."]}}